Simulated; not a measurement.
{"formula": "Y2O3", "space_group": "Ia-3", "property": "point defect", "of": {"defect": "In on Y's site", "site": ["Y", "8a", 0, 0, 0]}, "method": {"name": "HSE06 supercell at one k-point, with the atoms relaxed from where r²SCAN left them after a search in PBEsol, and corrected for its size, with r²SCAN's changes of energy in a larger supercell of 160 atoms", "program": "VASP 6.6.1, with our DFT code for the band gap and the permittivities, and pydefect 0.10.1 for the correction", "known_error": "This sort of defect wasn't checked systematically, but donors' levels deeper than 0.1 eV were 0.3 eV from measured ones on average, and anion vacancies' 0.5 eV; those tests had no larger supercell and no relaxation in the hybrid. This method failed a later check on impurities of many sorts, though it would have passed without the cases in Ge. It missed 11 of 52 measured levels, and we allowed at most a fifth. With each missed one put at a band edge, it was off by 17% of the gap on average, and a guess of mid-gap by 24%. That leaves out 54 more, which it hadn't settled or hadn't been run for. Of the 33 in hosts other than Ge it missed 2, and was off by 9%, against that guess's 24%."}, "notes": ["An electron that might trap itself beside it wasn't sought. An element's sites are numbered in the order in which the structure lists them.", "The remaining notes are on the crystal's structure and ground state.", "The gap in r²SCAN is typically 20 to 30% too narrow, by our tests."], "caution": "Some of these results are doubtful; see the notes after them.", "values": {"stable_charges": null, "transition_levels": null}, "structure": {"cell": {"a": 10.61}, "sites": [["Y", "8a", 0, 0, 0], ["Y", "24d", 0.2826, 0, 0.25], ["O", "48e", 0.0983, 0.1408, 0.6299]], "relaxed_in": "r²SCAN", "starting_structure": "a measured one from the Crystallography Open Database"}, "ground_state": {"method": "r²SCAN", "program": "our DFT code", "energy_above_hull_meV_per_atom": 0, "magnetic_order": "none"}, "notes_on_the_results": {"notes": ["Charges from +2 to −2 were calculated, in a supercell of 80 atoms whose images lie 10.6 Å apart. There, at one mean-value k-point, away from Γ, VASP relaxed 46 defect structures with PBEsol, and then, with r²SCAN, the best at each charge that the defect held. A relaxation stops, often at its first step in the second functional, once it is predicted to gain under 4 meV more in the first or 8 meV in the second, and that gain is counted. One that runs out of steps may have up to 50 meV left. The size correction (after Kumagai and Oba) uses a static permittivity of 12.8. Each of two sites of Y had its own search through the charges. The numbers here are for the site Y1, on which the defect costs least in r²SCAN, to within 0.1 eV, in mid-gap.", "VASP then relaxed the perfect cell and five of the defect's structures in HSE06, on the same lattice. The perfect cell's atoms moved by up to 0.01 Å, which gained 0.01 eV, and the defect's structures were given the same moves beforehand. The valence-band top is the perfect cell's highest level, moved by r²SCAN's step from its k-point to the true top, and the gap of 5.7 eV is HSE06's by our DFT code.", "With r²SCAN, VASP also relaxed the states that are stable or nearly so in a larger supercell, of 160 atoms whose images lie 15.0 Å apart, and corrected them likewise. That changed their energies by −0.01 eV at +1, 0.00 eV at 0, −0.02 eV at −1 and −0.08 eV at −2. HSE06 wasn't run in that cell, and its energies at those charges are given the same changes.", "Its levels in HSE06 aren't settled, since the study in r²SCAN, with self-interaction taken out, traps a hole on it, and the hybrid binds it less than that study does, and by under 0.6 eV if at all, starting from a structure from that study.", "Counting from the valence-band top, the study from r²SCAN's energies, in the same gap, has (+1/0) at 0.60 eV; (0/−2) at 4.81 eV. That study's energy at a charge of +1 isn't plain r²SCAN's, whose self-interaction tends to spread a carrier. The trapped hole's energy is taken from its orbital, as calculated in the same structure without that carrier. Not all of that study's levels are settled.", "These further numbers aren't settled. By HSE06's own states, at +2, +1, 0, −1 and −2, (+2/+1) lies 0.23 eV above the valence-band top, (+1/0) lies 0.25 eV above the valence-band top and (0/−2) lies 0.88 eV below the conduction-band bottom.", "This defect has settled charges or levels only in r²SCAN, so no other functional confirms them. The defect wasn't calculated in DD-RSH-CAM.", "Across a series of dopants on Y's site in this crystal, r²SCAN, HSE06 and DD-RSH-CAM mostly agree on the trend of the levels that all three give as values. Among 10 dopants, 11 pairs of those levels have the same charges and lie at least 5% of the gap apart in some functional, and all three put 9 of these pairs in the same order. That leaves out any level that one of them doesn't settle, on which they may agree less. On whether a dopant can turn positive, negative, both or neither anywhere in the gap, they agree for 6 of the 8 whose stable charges all three give.", "The remaining notes are on the crystal's structure and ground state.", "Only estimates put some other structures of this formula higher, so one may still be lower. They rest partly on a stored DFT result in ABINIT's r²SCAN, shifted by a fit to the scale of our DFT code's r²SCAN, and partly on structures that a learned potential relaxed, and DFT didn't."]}, "run_times": {"this_property": ["Our DFT code, r²SCAN single point (40 atoms, 3×3×3 k-mesh): 11 s on 4 vCPUs (Intel Xeon 6975P-C).", "Our DFT code, HSE06 single point with band energies (40 atoms, 2×2×2 k-mesh, bands at 2 k-points): 1.7 min on 16 vCPUs (AMD EPYC).", "Our DFT code, r²SCAN single point with band energies (40 atoms, 32 k-points, bands at 4 k-points): 79 s on 4 vCPUs (AMD EPYC 7R43).", "Our DFT code, r²SCAN DFPT Γ-point phonons, permittivity and Born charges with their ground state (40 atoms, 3×3×3 k-mesh, further k-points of its own for the field's response): 6 s on one H100 GPU.", "pydefect, finite-size charge corrections, 63 runs: 2 to 6 s each on 4 vCPUs (AMD EPYC), summing to 2.5 min.", "Its runs, timed or not, include those on the perfect crystal, and the semilocal search for the defect's structures."]}}